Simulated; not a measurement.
{"material": "amorphous SiO₂/largely crystalline HfO₂ with an oxide layer of 75% Sn and 25% Ge", "family": "dipole layers between amorphous silica and largely crystalline hafnia", "design": {"dopant": "Sn", "codopant": "Ge", "share": 25}, "added_cations_1e14_per_cm2": {"Ge": 1.81, "Sn": 5.44}, "method": "Learned potentials made this structure. NEP89 quenched the two films, and PET-MAD relaxed them, and then, with every mass set to 25 u, melted the middle of the stack at 5000 K, held it at 3200 K for 4.5 ps, cooled it to 1400 K in 9 ps and then to 100 K, and relaxed it. r²SCAN at 500 eV (PAW, Γ point, dipole correction) then relaxed it for up to 12 steps, towards 0.12 eV/Å. Atoms tagged 0 stayed where the potentials put them, and those tagged 2 moved as one body. The undoped stacks' and crystalline oxides' values were calculated beforehand in the DFT code, with the same PAW files. A threshold shift is the vacuum step of a blank, which is the same stack with a layer of HfO₂, less this stack's.", "check_against_measurements": "This method missed its check: for six elements, differences between mean shifts were 0.32 V off, where 0.25 was allowed and predicting no change gives 0.44. That supports a large change's direction, and not its size. The other quantities are unchecked. No measured shift was compared for Ge. No measured shift was compared for Sn.", "limits": "There is no silicon channel, gate metal or fixed charge, and the layer was put at the interface by hand. The potentials have no explicit long-range electrostatics. PET-MAD's energies favour large dipoles more than r²SCAN's do, so it probably exaggerates differences between layers. The slab's free faces can set its gap. The melt's height is fixed by an assumed volume for each oxide, which the added thickness mostly repeats.", "note": "This is one small glass. Its step scatters from glass to glass by 0.6 to 1.2 V, depending on the layer, so only the mean of many is a prediction. A state's shares are as the DFT code divides it among the atoms, and another division would give other shares.", "zero_of_the_shifts": "The blank only adds HfO₂ to HfO₂, which should shift nothing, yet its vacuum step lies 0.26 ± 0.05 V from that of the stack with no layer, for an unknown cause. So the zero of these shifts is unsure by about that much, and those from the blank were mostly more negative than the measured ones.", "threshold_shift_of_all_cells_V": {"mean": 0.03, "standard_error": 0.074, "cells": 123, "mean_from_the_stack_with_no_layer": 0.295}, "r2SCAN": {"vacuum_step_hafnia_less_silica_eV": -2.03, "slab_gap_eV": 2.474, "highest_filled_state_shares": {"Si": 0.0, "O": 0.94, "Hf": 0.05, "Sn": 0.0, "Ge": 0.0}, "lowest_empty_state_shares": {"Si": 0.03, "O": 0.53, "Hf": 0.03, "Sn": 0.4, "Ge": 0.01}, "threshold_shift_V": 0.637, "largest_force_left_eV_per_angstrom": 0.986, "dopants": {"Ge": {"effective_coordination_number": 4.27, "oxygen_bond_angstrom": 1.788, "share_of_its_oxygens_on_Si": 0.0, "share_of_its_oxygens_on_Hf": 0.89}, "Sn": {"effective_coordination_number": 5.04, "oxygen_bond_angstrom": 2.035, "share_of_its_oxygens_on_Si": 0.27, "share_of_its_oxygens_on_Hf": 0.55}}, "Si_O_Si_bridges": 45, "oxygens_on_one_Si": 6, "O_O_bonds": 0}, "structure_from_the_learned_potentials": {"cell_angstrom": [10.5, 10.5, 29.0], "elements": "Si O O O O O O O O O Si Si O Si O O O O O Si O O Si Si Si O O Si O O O O O Si Si Si Si O O O Si O Si O O Si O Si O O O O O O O Si Si O O Si O Si Si O O Si O O O O O Si Hf Hf O Hf Hf O O O Hf O Hf O O O O O O O O O O O Hf Hf O O O O O O O O O O O Hf O O O Hf O Hf Hf O Hf O O Hf O Hf Hf O O Hf O O Hf O O Hf Hf O Hf O O O Hf O Hf O O Hf Sn Sn O O O O O O O Sn O O Sn Sn Ge O O Ge O O Sn O O O", "tags": "010010000000111110100001100110100011110101010110101010110010011000011110111212122212222222211122112221121221121212111212122211122111212111121221111111111111111111111111", "positions_angstrom": [[1.001, 0.464, 6.125], [0.622, 9.221, 9.895], [0.733, 9.462, 5.499], [10.414, 1.648, 5.784], [5.027, 0.73, 17.207], [9.079, 9.995, 8.463], [3.467, 5.588, 7.338], [7.79, 6.24, 5.137], [2.524, 7.428, 5.512], [0.857, 7.606, 7.45], [3.625, 1.691, 6.589], [9.263, 5.832, 5.72], [0.498, 3.356, 11.394], [3.868, 9.141, 11.327], [10.035, 3.131, 13.872], [6.923, 3.836, 11.837], [0.509, 6.602, 9.681], [1.061, 4.887, 7.687], [3.529, 10.263, 12.432], [0.24, 6.236, 8.08], [2.949, 3.075, 7.076], [9.174, 3.035, 7.817], [0.988, 7.881, 5.848], [7.825, 5.065, 11.268], [3.429, 2.745, 10.423], [4.939, 6.402, 5.189], [7.831, 2.153, 5.759], [0.764, 1.766, 11.14], [2.631, 8.098, 10.986], [4.55, 7.909, 7.269], [4.723, 2.081, 9.699], [6.599, 3.22, 7.817], [0.977, 0.293, 7.731], [2.572, 4.368, 7.95], [10.444, 4.185, 12.677], [0.04, 10.415, 9.009], [1.009, 7.87, 10.697], [7.378, 8.926, 10.297], [10.41, 6.859, 5.128], [7.18, 6.523, 11.526], [3.802, 6.824, 6.304], [7.76, 2.265, 9.952], [9.294, 2.764, 6.193], [8.056, 4.782, 9.65], [5.089, 1.95, 5.921], [6.371, 7.745, 10.842], [2.937, 4.031, 9.505], [7.906, 3.385, 8.794], [0.477, 1.037, 12.568], [3.947, 0.714, 7.822], [6.042, 1.277, 11.758], [9.305, 6.053, 7.344], [10.316, 1.184, 9.971], [6.349, 5.993, 7.299], [3.765, 2.994, 11.982], [7.268, 2.248, 11.507], [7.565, 9.588, 8.793], [6.233, 4.165, 5.362], [2.133, 7.746, 14.542], [6.339, 5.727, 5.692], [6.504, 0.295, 8.567], [4.952, 0.597, 9.071], [9.685, 1.541, 13.482], [2.498, 0.951, 5.677], [7.126, 8.416, 7.774], [6.422, 2.822, 6.23], [9.533, 4.225, 5.468], [9.19, 5.069, 12.144], [5.631, 7.099, 9.548], [8.512, 1.745, 12.385], [4.399, 9.872, 9.957], [5.906, 7.376, 8.004], [1.938, 5.717, 19.735], [8.781, 0.582, 19.525], [2.81, 4.269, 15.841], [8.858, 7.105, 23.444], [5.249, 7.569, 19.84], [1.855, 8.359, 21.859], [1.795, 0.304, 19.118], [1.858, 0.384, 22.054], [3.607, 9.771, 22.343], [5.357, 8.359, 21.861], [9.056, 3.956, 19.395], [0.111, 5.955, 23.867], [3.607, 3.148, 23.814], [8.858, 5.632, 22.058], [0.108, 8.395, 23.816], [5.356, 3.108, 21.858], [7.104, 3.147, 23.814], [7.107, 8.397, 23.819], [3.609, 0.708, 23.868], [9.095, 5.868, 18.663], [4.563, 6.054, 15.787], [9.406, 7.87, 15.042], [3.608, 4.52, 22.343], [0.108, 9.77, 22.346], [3.918, 9.563, 20.218], [4.561, 8.729, 15.66], [0.108, 3.146, 23.812], [7.107, 0.708, 23.872], [1.858, 3.11, 21.858], [4.614, 3.612, 17.651], [10.143, 2.064, 19.79], [3.608, 5.957, 23.87], [5.626, 8.781, 18.333], [8.857, 8.359, 21.861], [5.36, 0.384, 22.054], [5.805, 7.449, 16.689], [3.254, 7.125, 20.113], [5.356, 5.634, 22.055], [2.696, 8.466, 17.731], [7.107, 9.77, 22.348], [1.965, 2.946, 18.067], [1.859, 7.104, 23.441], [5.386, 0.226, 19.172], [0.3, 4.537, 20.27], [3.312, 2.171, 16.263], [8.857, 0.383, 22.059], [7.155, 9.918, 20.221], [5.358, 1.855, 23.441], [7.155, 7.116, 20.113], [8.857, 1.855, 23.443], [5.357, 7.105, 23.444], [7.106, 5.958, 23.868], [3.55, 4.389, 20.257], [0.797, 3.811, 16.563], [6.724, 1.8, 19.362], [0.108, 0.707, 23.868], [1.859, 1.856, 23.441], [0.604, 7.26, 19.697], [10.138, 9.618, 20.124], [1.816, 2.066, 19.773], [7.106, 4.521, 22.343], [7.017, 9.254, 16.053], [0.109, 4.52, 22.342], [5.927, 0.601, 14.335], [8.71, 0.458, 17.66], [9.574, 3.573, 17.553], [9.014, 7.708, 19.709], [1.86, 5.634, 22.051], [1.992, 8.864, 19.466], [3.604, 8.398, 23.813], [8.857, 3.109, 21.859], [5.323, 3.34, 19.594], [3.738, 4.824, 13.954], [9.125, 9.744, 16.124], [1.03, 5.234, 13.257], [1.392, 2.19, 15.718], [4.044, 1.738, 19.739], [0.057, 5.608, 15.722], [9.252, 0.589, 14.653], [2.223, 5.546, 17.818], [5.19, 8.271, 11.808], [9.11, 6.541, 16.693], [5.015, 6.219, 18.263], [2.23, 1.636, 10.464], [2.411, 9.165, 15.882], [4.564, 1.354, 13.088], [3.858, 5.179, 17.153], [7.271, 6.256, 16.224], [7.115, 4.274, 20.157], [5.501, 10.244, 15.747], [0.231, 7.728, 12.097], [3.299, 0.375, 15.338], [0.421, 7.033, 13.976], [0.584, 9.642, 16.446], [8.956, 8.266, 17.764], [4.246, 2.742, 14.538]]}, "structure_after_r2SCAN": {"cell_angstrom": [10.5, 10.5, 29.0], "elements": "Si O O O O O O O O O Si Si O Si O O O O O Si O O Si Si Si O O Si O O O O O Si Si Si Si O O O Si O Si O O Si O Si O O O O O O O Si Si O O Si O Si Si O O Si O O O O O Si Hf Hf O Hf Hf O O O Hf O Hf O O O O O O O O O O O Hf Hf O O O O O O O O O O O Hf O O O Hf O Hf Hf O Hf O O Hf O Hf Hf O O Hf O O Hf O O Hf Hf O Hf O O O Hf O Hf O O Hf Sn Sn O O O O O O O Sn O O Sn Sn Ge O O Ge O O Sn O O O", "tags": "010010000000111110100001100110100011110101010110101010110010011000011110111212122212222222211122112221121221121212111212122211122111212111121221111111111111111111111111", "positions_angstrom": [[1.001, 0.464, 6.125], [0.638, 9.174, 9.893], [0.733, 9.462, 5.499], [10.414, 1.648, 5.784], [5.169, 0.334, 16.837], [9.079, 9.995, 8.463], [3.467, 5.588, 7.338], [7.79, 6.24, 5.137], [2.524, 7.428, 5.512], [0.857, 7.606, 7.45], [3.625, 1.691, 6.589], [9.263, 5.832, 5.72], [0.43, 3.249, 11.324], [3.917, 8.959, 11.16], [10.196, 2.938, 13.861], [7.051, 3.861, 11.911], [0.477, 6.552, 9.674], [1.061, 4.887, 7.687], [3.461, 9.991, 12.325], [0.24, 6.236, 8.08], [2.949, 3.075, 7.076], [9.174, 3.035, 7.817], [0.988, 7.881, 5.848], [7.975, 5.06, 11.314], [3.53, 2.945, 10.465], [4.939, 6.402, 5.189], [7.831, 2.153, 5.759], [0.869, 1.705, 11.106], [2.719, 7.933, 10.746], [4.55, 7.909, 7.269], [4.733, 2.148, 9.719], [6.599, 3.22, 7.817], [0.977, 0.293, 7.731], [2.572, 4.368, 7.95], [10.557, 4.06, 12.648], [0.062, 10.351, 8.978], [1.068, 7.79, 10.619], [7.415, 8.929, 10.301], [10.41, 6.859, 5.128], [7.344, 6.528, 11.536], [3.802, 6.824, 6.304], [7.729, 2.265, 9.966], [9.294, 2.764, 6.193], [8.153, 4.751, 9.699], [5.089, 1.95, 5.921], [6.476, 7.695, 10.827], [2.903, 4.087, 9.5], [7.906, 3.385, 8.794], [0.537, 0.899, 12.471], [3.947, 0.714, 7.822], [5.956, 1.407, 11.78], [9.305, 6.053, 7.344], [10.494, 1.168, 9.896], [6.349, 5.993, 7.299], [3.898, 3.678, 11.883], [7.269, 2.275, 11.524], [7.565, 9.588, 8.793], [6.233, 4.165, 5.362], [2.595, 7.088, 14.134], [6.339, 5.727, 5.692], [6.504, 0.295, 8.567], [4.962, 0.646, 9.062], [9.729, 1.336, 13.351], [2.498, 0.951, 5.677], [7.126, 8.416, 7.774], [6.422, 2.822, 6.23], [9.533, 4.225, 5.468], [9.346, 5.045, 12.248], [5.706, 7.049, 9.556], [8.527, 1.7, 12.356], [4.461, 9.873, 9.927], [5.906, 7.376, 8.004], [2.061, 5.339, 19.177], [8.929, 0.198, 19.026], [2.626, 3.793, 15.457], [8.988, 6.781, 22.903], [5.366, 7.168, 19.359], [1.984, 8.035, 21.319], [1.919, 0.012, 18.506], [1.987, 0.061, 21.513], [3.737, 9.448, 21.802], [5.486, 8.036, 21.321], [9.115, 3.56, 18.971], [0.24, 5.631, 23.326], [3.736, 2.824, 23.274], [8.987, 5.309, 21.517], [0.237, 8.071, 23.275], [5.485, 2.785, 21.317], [7.233, 2.823, 23.273], [7.236, 8.074, 23.278], [3.738, 0.384, 23.327], [9.199, 5.454, 18.226], [4.561, 5.394, 15.054], [9.222, 7.358, 14.583], [3.737, 4.196, 21.802], [0.237, 9.446, 21.805], [4.01, 9.224, 19.699], [4.844, 8.399, 15.125], [0.237, 2.823, 23.272], [7.236, 0.384, 23.332], [1.987, 2.786, 21.317], [4.612, 3.211, 17.121], [10.26, 1.685, 19.332], [3.738, 5.634, 23.33], [5.723, 8.371, 17.833], [8.986, 8.036, 21.321], [5.489, 0.06, 21.513], [5.934, 7.042, 16.202], [3.375, 6.779, 19.558], [5.486, 5.31, 21.514], [2.773, 8.253, 17.185], [7.236, 9.446, 21.807], [1.902, 2.752, 17.651], [1.988, 6.781, 22.901], [5.521, -0.144, 18.784], [0.406, 4.172, 19.739], [3.246, 1.755, 16.016], [8.986, 0.059, 21.518], [7.298, 9.547, 19.691], [5.487, 1.531, 22.901], [7.282, 6.752, 19.563], [8.987, 1.532, 22.902], [5.486, 6.781, 22.903], [7.235, 5.635, 23.327], [3.716, 4.07, 19.708], [0.592, 3.227, 16.012], [6.879, 1.443, 18.846], [0.237, 0.384, 23.328], [1.988, 1.533, 22.9], [0.757, 6.895, 19.179], [10.32, 9.264, 19.616], [1.863, 1.733, 19.298], [7.235, 4.197, 21.802], [7.245, 8.78, 15.753], [0.238, 4.197, 21.802], [6.26, 0.313, 14.171], [9.068, -0.0, 17.17], [9.456, 3.109, 17.087], [9.176, 7.312, 19.257], [1.99, 5.311, 21.51], [2.111, 8.539, 18.964], [3.733, 8.075, 23.272], [8.986, 2.785, 21.318], [5.436, 2.978, 19.09], [3.367, 4.377, 13.678], [9.301, 9.233, 15.665], [1.346, 4.951, 13.111], [1.373, 1.524, 15.496], [4.162, 1.398, 19.205], [0.175, 5.259, 15.378], [9.284, 0.31, 14.442], [2.432, 5.413, 17.288], [5.245, 8.186, 11.761], [9.13, 6.076, 16.283], [5.109, 5.831, 17.625], [2.453, 1.745, 10.777], [2.803, 8.722, 15.265], [4.661, 0.806, 13.141], [3.914, 4.785, 16.637], [7.3, 5.74, 15.827], [7.193, 3.944, 19.642], [5.857, 9.856, 15.522], [0.407, 7.635, 12.072], [3.49, 0.058, 14.89], [0.609, 6.97, 13.92], [0.754, 8.706, 15.074], [9.252, 7.844, 17.292], [4.065, 2.424, 14.147]]}, "run_times": ["melt and quench of 2 cells with the learned potential PET-MAD, 64 runs (168 atoms): 3,478 to 8,667 s each on 4 vCPUs (AMD EPYC).", "r²SCAN relaxation, 128 runs (168 atoms): 98 to 833 s each on 16 vCPUs (AMD EPYC, Intel Xeon).", "HSE06 single point, 4 runs (168 atoms): 520 to 907 s each on 16 vCPUs (AMD EPYC, Intel Xeon)."]}